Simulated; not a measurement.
{"title": "the first reaction of H• near the Ge–Ge back bond of (*Ge)₂GeH₂, on Ge(100)-(2×1), with one H on each dimer atom (after 1 H₂)", "sort": "an etchant's first reaction at a bond", "process": "chemical etching, by neutral molecules or atoms in a vacuum, with no ions, light or solvent", "equation": "the surface + H(g) → H (on its neighbour Ge42), with the surface's Ge37–Ge42 parted", "notation": "A star marks an atom that is bound to the rest of the solid, a dot a dangling bond, and (g) one molecule or atom in the gas.", "surface": "Ge(100)-(2×1), with one H on each dimer atom. The surface had already been through (*Ge)₂(*GeH)GeH + H₂(g) → (*Ge)₂GeH₂ + *GeH₂. Each earlier step gave the lowest such product that a search found, whatever its barrier.", "molecules": ["H, hydrogen atom"], "method": {"slab": "The slab was cut from the bulk crystal, with 7 atomic layers and an H-capped back. The lowest 2 layers and their H are held. For this record DFT relaxed all but the 32 held atoms of the slab's 82 (Ge₅₆H₂₆), in a periodic cell of 11.31 by 11.31 Å at 90° (1.28 nm²) that is 25 Å high. The cell's sides and the held atoms' places were set beforehand, with our DFT code, another plane-wave PAW code.", "dft": "Plane-wave PAW DFT in VASP 6.6.1, with a cutoff of 500 eV, a 2×2 mesh of k-points shifted from Γ by 0.5 and 0.5 of a step, Gaussian smearing of 0.01 eV and a dipole correction. Each gas is one molecule in a box, at the same cutoff. The PAW datasets are VASP's Ge_GW, Ge_d and H_GW, whose projectors are applied in real space on slabs. Of an element's two, the one with the d shell as valence is for its atoms in the bonds that the search named, those that leave, those bound to N, O or F before the step, and a gas's. Structures were converged on r²SCAN+rVV10's own forces, to 0.045 eV/Å unless a doubt says otherwise, by our optimiser, in which a learned potential only chooses the next point. Each energy is then a single point from a fresh start, with its total moment held at a whole number. Where a closed shell on a slab had orbitals that polarise easily, or a narrow gap, a start with opposed moments was tried too, and a triplet if that won, if the gap was narrow or, in r²SCAN+rVV10, if one atom had filled and empty levels close together. A molecule with a small gap was tried at other total moments. Other methods began from r²SCAN+rVV10's moments, and on a slab kept an open shell's total. The lowest state is given, and that search can miss a lower one. The values in HSE06-D3(BJ), rev-vdW-DF2 and RPBE are such single points on r²SCAN+rVV10's structures, and not those methods' own minima or saddles. RPBE has no dispersion term, so can put a state that dispersion binds, as it does a large adsorbed molecule, far too high. Short launches in RPBE start each run, seed its spins, and print the charges of r²SCAN+rVV10's orbitals, which they then hold still. Their energies and forces, of which VASP can warn, aren't used. HSE06's exact exchange is on VASP's coarser grid (PRECFOCK = Fast), which by an estimate puts about 1% of such cases off by 0.02 to 0.05 eV, or over 10% of a small value.", "search": "Paths were searched with the potential PET-MAD (PET-MAD-S 1.6, learned from r²SCAN without spin), with D3(BJ) added. From 3 choices of reacting atoms it relaxed 80 poses with the bonds half made, tried to climb from 6 of them to saddles, and drove the bonds from 10 other starts, and found 8 paths, repeats included. The choices were of these sorts: at the reacting atom; at its neighbour. One of the lowest paths was then tried in DFT. A lower path, or another reaction altogether, may exist. Any barrier between the gas and the path's start wasn't searched for in DFT. Beside those counts, a second search from 24 new starts, with another learned potential, offered DFT no further path. Paths that begin after some other reaction were refused.", "clusters": "A value “on a cluster” is the slab's in HSE06-D3(BJ), plus the named method's less HSE06-D3(BJ)'s on H19Ge9, which is cut from each structure around the reacting atoms, with H on its 14 cut bonds. A gas is its own cluster. Those runs are PySCF's, all-electron and scalar-relativistic (X2C), with density fitting and no counterpoise correction. The functionals are in x2c-TZVPPall with added diffuse functions, and the VV10 and rVV10 terms are evaluated on densities that were converged without them. Whatever the cluster leaves out, such as most of a molecule's binding by dispersion, stays the hybrid's. As a test of the cut, the change from r²SCAN+rVV10 to HSE06-D3(BJ) in the reaction energy differs by 0.01 eV between cluster and slab, or 1% of that value. In six steps of deposition, ωB97M-V's values on a cluster lay a mean 0.07 eV (6%) from its values on the whole slab in our DFT code, mostly binding more, and 0.19 eV (25%) for one adsorption.", "zero_point_terms": "They are harmonic, from the vibrations of 9 atoms at and around the reacting bonds, with all the others held. DFT's are from central differences of 0.03 Å, which soften the turning of an X–H, so that a free H₂'s or HF's reads up to about 200i cm⁻¹. "}, "known_errors": ["For five abstractions of H from silanes and germane by H or Br atoms in the gas, whose measured activation energies are 0.03 to 0.22 eV, r²SCAN+rVV10 and HSE06-D3(BJ) gave no barrier, and CCSD(T) on r²SCAN+rVV10's paths was 67% too low, so all missed our mark. The highest step of one atom's removal didn't predict the measured activation energies of eight whole etches of Si and SiO₂, and missed our mark. Three of those, all by halogens or their atoms, had a stage for which no path to a stable product was found, and the other five were off by 0.8 eV on average (about 80%). These checks, and any counts of repeated searches, are from calculations in our DFT code, another code. The quickest 26 of 28 steps that were searched afresh in both codes had the same sort of outcome, though in one a search found only a part of the path. Their r²SCAN+rVV10 barriers and other energies differed by a mean 0.018 eV (under 2%), and by at most 0.05 eV but for two reaction energies (0.13 and 0.28 eV), whose searches probably found different products. The other 2 weren't compared.", "In a random 44 steps with a whole barrier, a harder search from another seed moved that by a mean 0.04 eV (3%), and lowered no highest saddle by over 0.05 eV, but in two it found only a barrier 0.3 or 0.5 eV (5 or 48%) higher. Of eight with a partial or stray path, it lowered one by 1.05 eV (75% of those barriers' mean). Of 11 with no barrier, it gave a saddle in one. ", "Energies are electronic ones, extrapolated to no smearing, with no zero-point, thermal or entropy terms and no spin–orbit coupling. They hold for this slab and coverage, and the slab's size wasn't varied for this case.", "A surface that earlier steps prepared may not be in its lowest form. ", "Only this bond was searched, so the etchant may react more easily at another. "], "doubts": ["Semilocal DFT spreads an unpaired electron too widely, which usually lowers a radical's barriers, and can remove them.", "Some of these results are doubtful; see the notes after them."], "reacting_bonds": {"mechanism_searched": "A search for the cleavage of just this bond found no path from the whole etchant and surface. So this one asked only for the radical's binding to either of its atoms, and the equation tells what followed. A further try then did find a path for that cleavage, which has a record of its own.", "how_the_search_began": "at its neighbour", "bonds_to_form": ["Ge42–H83"]}, "outcome": "No barrier was found along this path. DFT followed it downhill to the reacted state. It starts 0.10 eV below the reactants apart, with the gas's nearest atom 2.4 Å from one of the surface's.", "values": [{"quantity": "barrier from the path's start to its end", "definition": "No saddle was found, in r²SCAN+rVV10. The other methods didn't test that.", "eV": {"r²SCAN+rVV10": 0.0}}, {"quantity": "reaction energy", "definition": "The energy of the path's end less that of the reactants apart. It's negative where the step releases energy. The product is the minimum in which this path ends, and may not be the lowest.", "eV": {"r²SCAN+rVV10": -0.89, "HSE06-D3(BJ)": -0.81, "rev-vdW-DF2": -1.06, "RPBE": -0.85, "ωB97M-V on a cluster": -0.89}, "agreement": "The slab's 3 methods with dispersion agree on the sign, and span 0.25 eV, or 28% of r²SCAN+rVV10's value. RPBE, without dispersion, has the same sign as r²SCAN+rVV10.", "zero_point_term_to_add_eV": {"r²SCAN+rVV10": 0.18}}], "states": {"about": "All of these are r²SCAN+rVV10's, unless a key names another method. An atom's number is its place in the cell, and a bonded neighbour is any atom within about 1.3 times the sum of the covalent radii, which at a saddle can be a mere contact. Energies count from the surface before the step, with any arriving gas far away. Stiff vibrations are the harmonic ones above 1300 cm⁻¹, of the atoms around the reacting bonds alone. An atom's moment is that within its Voronoi cell. A slab's gap and edges are those of the whole thin slab at its k-points, surface states and underside included, so they aren't the material's own. Those points omit Γ, so they can overstate even the slab's gap, and serve only to compare states. The dipole is the whole cell's, and is positive where its positive end is on top. Bader's charges are left out where their basins were doubtful, and on a slab with covalent bonds between like atoms, where their signs can mislead. Hirshfeld's are on another scale, and are usually several times smaller. ", "in_order": [{"state": "the surface before the step", "is": "a minimum", "stiff_vibrations_per_cm": [2058, 2076, 2095], "bonded_neighbours_Å": {"Ge42": "Ge49 2.43, Ge37 2.45, Ge50 2.45, Ge34 2.46"}, "hirshfeld_charges_e": {"Ge42": 0.0}, "gap_eV": {"r²SCAN+rVV10": 1.48, "HSE06-D3(BJ)": 1.85}, "band_edges_from_the_vacuum_eV": {"r²SCAN+rVV10": {"highest_filled": -4.93, "lowest_empty": -3.45}, "HSE06-D3(BJ)": {"highest_filled": -5.12, "lowest_empty": -3.27}}, "dipole_e_Å": -0.02}, {"state": "the arriving gas", "is": "an atom of H", "bonded_neighbours_Å": {"H83": "none"}, "hirshfeld_charges_e": {"H83": 0.0}, "moments_muB": {"molecule": 1.0, "H83": 1.0}}, {"state": "the path's start", "is": "no minimum, but the point from which DFT's free relaxation began, as the potential's search placed it", "energy_eV": -0.1, "lengths_Å": {"Ge42–H83": 3.74}}, {"state": "the path's end", "is": "a minimum", "energy_eV": -0.89, "lengths_Å": {"Ge42–H83": 1.56}, "stiff_vibrations_per_cm": [1933, 2050, 2056, 2097], "bonded_neighbours_Å": {"Ge42": "H83 1.56, Ge49 2.45, Ge50 2.46, Ge34 2.48", "H83": "Ge42 1.56"}, "hirshfeld_charges_e": {"Ge42": 0.04, "H83": -0.08}, "moments_muB": {"cell": 1.0, "Ge37": 0.5}, "gap_eV": {"r²SCAN+rVV10": 0.6, "HSE06-D3(BJ)": 0.9}, "dipole_e_Å": -0.08, "other_bonds_since_the_reactants": "Ge37–Ge42 parted"}]}, "structures": {"about": "Positions in Å of the reacting groups and the atoms that hold them, with the vacuum along +z. The minima and saddles are r²SCAN+rVV10's. The slab is periodic in its plane, so two bonded atoms may be printed a cell apart.", "the path's start": "Ge34 5.67 8.52 12.69; Ge37 8.44 5.60 12.53; Ge42 7.12 7.03 14.03; Ge49 5.56 5.76 15.40; Ge50 9.01 7.95 15.29; H83 6.35 8.30 17.46", "the path's end": "Ge34 5.64 8.52 12.72; Ge37 8.45 5.63 12.53; Ge42 6.71 7.60 14.75; Ge49 5.42 5.69 15.58; Ge50 9.07 7.93 15.35; H83 6.17 8.69 15.73"}, "notes_on_the_results": {"doubts": ["By the path's end, Ge37–Ge42 parted too. The search didn't ask for that, and the energies include it."]}, "run_times": ["search for the lowest product with the learned potential PET-MAD and D3(BJ), 2 runs (82 to 83 atoms): 131 to 141 s each on 16 vCPUs (AMD EPYC, Intel Xeon).", "relaxations with the learned potential PET-MAD and D3(BJ) (82 atoms): 147 s on 8 vCPUs (AMD EPYC).", "search for the step's paths with the learned potential PET-MAD and D3(BJ), 2 runs (83 atoms): 317 to 934 s each on 16 vCPUs (AMD EPYC).", "starts for a second search with the learned potential PET-MAD and D3(BJ), 2 runs (83 atoms): 150 to 194 s each on 8 vCPUs (AMD EPYC).", "searches for saddles and their ends with a learned potential, and not DFT, 2 runs (83 atoms): 46 to 152 s each on one shared H100.", "single points of a molecule or a capped cluster in HSE06-D3(BJ), ωB97M-V, r²SCAN+rVV10, in a triple-zeta basis, in PySCF, 4 runs (20 to 28 atoms): 148 to 1,149 s each on 16 vCPUs (AMD EPYC, Intel Xeon).", "single points of a molecule or a capped cluster in HSE06-D3(BJ), ωB97M-V, r²SCAN+rVV10, in a triple-zeta basis, in PySCF (1 atoms): 7 s on 8 vCPUs (Intel Xeon).", "search for open lines to the bond with the learned potential PET-MAD and D3(BJ) (83 atoms): 202 s on 16 vCPUs (Intel Xeon).", "first guesses at the step's saddles with the learned potential PET-MAD and D3(BJ) (83 atoms): 193 s on 16 vCPUs (AMD EPYC).", "relaxations with a learned potential, and not DFT (83 atoms): 34 s on one shared H100.", "checks of the proposed structures with the learned potential PET-MAD and D3(BJ) (83 atoms): 27 s on 8 vCPUs (AMD EPYC).", "search for an intact product with the learned potential PET-MAD and D3(BJ) (83 atoms): 379 s on 16 vCPUs (AMD EPYC)."]}